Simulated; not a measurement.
{"title": "A matched pair for the selective deposition of Ru: Ru(EtCp)₂, with EtOH as the inhibitor, on Mo(110) and on SiOCH", "precursor": "Ru(EtCp)₂ [bis(ethylcyclopentadienyl)ruthenium]", "inhibitor": "EtOH [ethanol]", "co-reactant": "H₂ [hydrogen]", "series": ["Selective deposition: Ru(EtCp)₂ [bis(ethylcyclopentadienyl)ruthenium], after EtOH [ethanol], on two surfaces. The first is each member in turn, and the second is methylated amorphous SiO₂ (a model of SiOCH), with 2.8 Si–CH₃ and 1.4 OH per nm²", "Selective deposition: Ru(EtCp)₂ [bis(ethylcyclopentadienyl)ruthenium], after each inhibitor, on two surfaces. The first is bare Mo(110), and the second is methylated amorphous SiO₂ (a model of SiOCH), with 2.8 Si–CH₃ and 1.4 OH per nm²"], "method": "Plane-wave PAW DFT, on periodic slabs. Learned potentials quenched any glass and proposed the poses and paths, and r²SCAN+rVV10 refined the lowest, so it gives the structures, bond lengths and charges. The other functionals' energies are single points on those structures, with hybrids only where the slab has a gap. A lower pose or path may exist, and only a few sorts of first reaction were searched. On a layer those were up to three sorts at what is left of the surface, and one attack on the inhibitor.", "known_errors": "Such calculations failed our test of whether they predict a measured selectivity. A kinetic rule, which we fixed beforehand, turned their energies into a call of growth on one surface, on the other, or with no selectivity. It was right for 22 of 50 published cases (44%), where always saying “no selectivity” is right for 25. Of the 25 selective cases it got 6 and had 3 backwards, and it called 9 of the other 25 selective. Where all the functionals agreed it was right for 19 of 38. On 24 further cases it got 11, as does that same guess. This tests the slabs, the energies and that rule together, and says nothing of any one energy's accuracy. The simpler comparisons of rates that are given here weren't tested themselves, and neither they nor the methods' agreement should be read as a forecast of whether or where a film grows. Each surface is one small, ideal patch, which is taken to stay as it is. A rate is that of the most reactive site that was found, however scarce, so a face with few such sites can seem as reactive as one with many. Steps, grain boundaries, dirt, later reactions, the precursor's decomposition in the gas and the growth of nuclei are left out, so a ratio of first steps' rates isn't a film's selectivity. This method's transition states missed our check against measurements: r²SCAN+rVV10 put 18 of 19, mostly of small molecules on silicon and metals, lower against the gas than experiments do, and was off by 0.38 eV on average (76% of their mean size, or 3.7 decades in a rate at 250 °C), and rev-vdW-DF2 by 0.30 eV (59%). A second check judged r²SCAN+rVV10's mean errors by pass marks that we fixed beforehand. Its measurements are mostly of small molecules, and its desorptions mostly of weakly bound ones, near 200 K. The 55 free-energy barriers to desorption from metals were 22% off, mostly too high, which passes, but is no better than guessing one value for all (rev-vdW-DF2 was 30% off, mostly too low, and misses). Without Au and Ag r²SCAN+rVV10's error is 32%, which would miss. The 31 on bare oxides and graphite were 18% off, which passes (rev-vdW-DF2 was 29% off, and misses). The 20 prefactors of desorption were 1.5 decades off, mostly too high, which only just passes, but is no better than guessing one value for all. The 16 free-energy barriers to a first reaction on metals were 26% off, mostly too low, which misses (rev-vdW-DF2 was 26% off, mostly too low, and misses). The 14 free-energy barriers to a layer's decomposition on metals were 51% off, mostly too high, which misses, and is no better than guessing one value for all (rev-vdW-DF2 was 50% off, and misses). The worst was four times too high, in a perfect layer that left its fragments no free site, and 3 more layers gave no value. The 10 chances that a precursor reacts at a collision were 4.2 decades off, too high in 8, which misses, and is no better than guessing one value for all (rev-vdW-DF2 was 4.0 decades off, too high in 8, and misses). About half of those references are our estimates from the dose that saturates a face, whereas the calculation is for its best site. The 12 chances that H₂ or CH₄ reacts at a collision with a metal were 1.6 decades off, too high in 12, which passes (rev-vdW-DF2 was 1.0 decades off, too high in 10, and passes). The 43 full layers' densities were 27% off, which misses. On metals the outcome was right for 42 of 43 molecules that react on heating, and 18 of 27 that leave whole, which misses. Another 5 of its slowest cases hadn't ended. No rate was checked for a precursor of Mo, Ru or Hf, on a native oxide, or for any precursor on a layer. The SiOCH slab may not be in its lowest form. ", "definitions": "Energies are electronic ones, in eV, with no zero-point term. A binding energy, a top and a reaction energy count from the surface and the molecule apart, and are negative where they lie lower. A reaction's top is its highest saddle, or what stands in for one, and its products may lie higher still. Its barrier is that top above the whole molecule's bound state, as it's given. No barrier was searched between that state and the gas or a path's start, so the desorption barrier is taken as the binding's size. A reaction's values are those of the site where its path was followed, and its product may lie lower at another. A table of the fastest reaction's rates takes each method's own fastest at each temperature. But on a layer each reaction's way in from the gas was followed too, and gives the top where it's the harder step. A layer's loss counts from the intact layer, with any co-reactant apart. It's that of one of the better-held molecules, so a weaker one may go sooner, and the last ones later. A method that has no value for it is given r²SCAN+rVV10's in the fates. Those and the uptakes are a freshly dosed layer's, before any co-reactant. A star marks what is bound to the surface, and ·H a molecule or ligand that has taken up a hydrogen.", "rates": {"about": "Rates are by transition-state theory, from each named method's energies on r²SCAN+rVV10's structures, with a value for each temperature. The spread is the range of the methods' logarithms. rev-vdW-DF2 and optB88-vdW are close kin, so their agreement shows little. Gases are ideal, with their translation, rigid rotation, symmetry number and spin. Calculated vibrations are r²SCAN+rVV10's harmonic ones, of the whole molecule and of the surface's light atoms that it engages. A small imaginary one counts as real, and any under 50 cm⁻¹ is raised to that. Estimated vibrations come from a rule of ours, which turns a gas's rigid motions into soft vibrations and is fitted to calculated ones, so their prefactors are only typical ones. On 919 calculated states, most of them outside that fit, it misses the free energy's thermal part by 12% on average (about 13-fold in a rate at 280 °C), and by far more with bulky ligands, so it's shifted to match a like calculated state where there is one. For a bulky precursor that is bonded or reacting on an insulator's layer, that shift instead comes from fits of ours to how tightly its structure is held, made on about 4,000 calculated states. With each face left out in turn, they miss those states' thermal part by 5% on average (about threefold in a rate at 250 °C). They're less sure in the most crowded states, and at a top that is no saddle. On a conductor's layer the same fits are used, and are less sure, since they were made on insulators. They're corrected there by half of their mean miss on the clean face, for that precursor or else for others. Every site is taken to cover 0.2 nm², to match the calculated one, to ignore its neighbours and to trap each molecule that strikes it while it's empty. Desorption follows from that by detailed balance. “At once” marks a constant over kT/h, about 10¹³ s⁻¹, where this theory fails and no spread is given. A reaction's rate is how fast an unreacted site is converted for good, if that were its only reaction. A product can fall back until its by-product leaves, or until a further step uses it up, which is assumed to take a second. Only the time that a site spends unreacted is counted, so a rate can exceed that step's. A layer's group that leaves as a molecule counts as lost only once it's in the gas. An H atom that splits off an arriving molecule on a metal is assumed not to return. The rate includes the wait for a molecule, so it can't exceed the collisions, and methods that all reach that limit may still differ on the barrier. Tunnelling, other conformers and a weakly bound molecule's free gliding are left out, so the spread isn't the whole error. These are single steps on an ideal face, and not rates of growth.", "celsius": [150, 250, 350], "pressures_Pa": {"precursor": 10, "inhibitor": 100, "co-reactant": 100}}, "surfaces": {"Mo(110)": {"is": "bare Mo(110)", "work_function_eV": {"r²SCAN+rVV10": 4.74}}, "SiOCH": {"is": "methylated amorphous SiO₂ (a model of SiOCH), with 2.8 Si–CH₃ and 1.4 OH per nm²", "note": "This is one patch of 1.5 nm² of one glass, whose sites differ from each other and from other patches'. It has strained small rings, and hollows about 5 Å deep. Its methyls are all on top, where a real low-k film also has them inside, and often pores.", "slab's_band_edges_from_the_vacuum_eV": {"r²SCAN+rVV10": {"highest_filled": -7.73, "lowest_empty": -1.43}, "HSE06-D3(BJ)": {"highest_filled": -8.57, "lowest_empty": -1.24}}}}, "precursor_on_the_clean_surfaces": {"SiOCH": {"cell": "1.45 nm², 109 atoms before the gas, 1×1 k-points and 540 eV", "whole_molecule": {"held_by": "no bond or hydrogen bond, going by distances", "shortest_distances_Å": {"its C to the face's H": 2.1}, "bader_charge_of_the_bound_molecule_e": 0.03, "binding_energy_eV": {"r²SCAN+rVV10": -0.84, "rev-vdW-DF2": -0.77, "optB88-vdW": -1.1, "HSE06-D3(BJ)": -0.97, "ωB97M-V": -0.9, "spread": "0.33 eV (39%)"}, "vibrations": "calculated", "desorption": {"log10_prefactor_per_second_at_250_C": 17.3, "log10_rate_constant_per_second": {"r²SCAN+rVV10": [8.6, 10.3, 11.4], "rev-vdW-DF2": [9.3, 10.9, 11.9], "optB88-vdW": [5.5, 7.8, 9.3], "HSE06-D3(BJ)": [7.0, 9.0, 10.3], "ωB97M-V": [7.8, 9.6, 10.8], "spread": [3.8, 3.1, 2.6]}}}, "fastest_reaction_by_r²SCAN+rVV10_at_250_C": {"equation": "O–H* + Ru(EtCp)₂ → O–Ru(EtCp)* + EtCpH", "doubts": ["Some of these results are doubtful; see the notes after them."], "sort": "exchange of its EtCp with the face's O–H", "lengths_at_its_top_Å": {"O–H, parting": 1.24, "H–C, forming": 1.35, "Ru–O, forming": 2.17}, "reaction_energy_with_the_by_product_in_the_gas_eV": {"r²SCAN+rVV10": 1.98, "rev-vdW-DF2": 1.89, "optB88-vdW": 1.57, "HSE06-D3(BJ)": 1.96, "ωB97M-V": 2.02, "spread": "0.45 eV (23%)"}, "desorption_barrier_of_the_by_product_eV": {"r²SCAN+rVV10": 1.73, "rev-vdW-DF2": 1.62, "optB88-vdW": 1.71, "HSE06-D3(BJ)": 1.57, "ωB97M-V": 1.57, "spread": "0.16 eV (9%)"}, "vibrations": "calculated", "log10_prefactor_per_second_at_250_C": 12.2, "notes_on_the_results": {"doubts": ["A stretch of its way has no located saddle, and a higher one may lie there."]}}, "log10_rate_of_the_fastest_reaction_per_site_per_second": {"r²SCAN+rVV10": [-18.6, -14.5, -11.5], "rev-vdW-DF2": [-17.8, -13.6, -10.9], "optB88-vdW": [-13.9, -10.6, -8.3], "HSE06-D3(BJ)": [-18.7, -14.3, -11.4], "ωB97M-V": [-19.5, -15.1, -12.5], "spread": [5.6, 4.5, 4.2]}}}, "inhibitor_on_the_clean_surfaces": {"Mo(110)": {"cell": "1.12 nm², 64 atoms before the gas, 3×3 k-points and 540 eV", "whole_molecule": {"held_by": "2 bonds between its O and the face's Mo", "shortest_distances_Å": {"its O to the face's Mo": 2.36}, "its_most_stretched_bond": "C–O, by 3%", "bader_charge_of_the_bound_molecule_e": -0.04, "binding_energy_eV": {"r²SCAN+rVV10": -1.08, "rev-vdW-DF2": -0.92, "optB88-vdW": -0.96, "spread": "0.16 eV (15%)"}, "vibrations": "calculated", "desorption": {"log10_prefactor_per_second_at_250_C": 16.7, "log10_rate_constant_per_second": {"r²SCAN+rVV10": [4.9, 7.1, 8.7], "rev-vdW-DF2": [6.8, 8.7, 10.0], "optB88-vdW": [6.4, 8.4, 9.7], "spread": [1.9, 1.6, 1.3]}}}, "fastest_reaction_by_r²SCAN+rVV10_at_250_C": {"equation": "EtOH → OEt* + H*, by O–H scission", "sort": "scission of its O–H bond", "lengths_at_its_top_Å": {"O–H, parting": 1.18}, "bader_charge_of_the_gas's_atoms_at_its_end_e": -1.13, "barrier_eV": {"r²SCAN+rVV10": 0.26, "rev-vdW-DF2": 0.23, "optB88-vdW": 0.26, "spread": "0.03 eV (12%)"}, "top_eV": {"r²SCAN+rVV10": -0.83, "rev-vdW-DF2": -0.69, "optB88-vdW": -0.69, "spread": "0.14 eV (17%)"}, "vibrations": "calculated", "log10_prefactor_per_second_at_250_C": 13.0}, "log10_rate_of_the_fastest_reaction_per_site_per_second": {"r²SCAN+rVV10": [5.6, 5.5, 5.5], "rev-vdW-DF2": [5.6, 5.5, 5.5], "optB88-vdW": [5.6, 5.5, 5.5], "spread": [0.0, 0.0, 0.0]}, "other_reactions": [{"equation": "EtOH → C₂H₅O* + H*, by C–H scission"}]}, "SiOCH": {"cell": "1.45 nm², 109 atoms before the gas, 1×1 k-points and 540 eV", "whole_molecule": {"held_by": "1 hydrogen bond between its O and the face's H and 1 hydrogen bond between its H and the face's O", "shortest_distances_Å": {"its O to the face's H": 1.7, "its H to the face's O": 2.17}, "bader_charge_of_the_bound_molecule_e": 0.03, "binding_energy_eV": {"r²SCAN+rVV10": -0.77, "rev-vdW-DF2": -0.73, "optB88-vdW": -0.86, "HSE06-D3(BJ)": -0.78, "ωB97M-V": -0.77, "spread": "0.13 eV (17%)"}, "vibrations": "calculated", "desorption": {"log10_prefactor_per_second_at_250_C": 16.5, "log10_rate_constant_per_second": {"r²SCAN+rVV10": [8.6, 10.2, 11.2], "rev-vdW-DF2": [9.2, 10.6, 11.5], "optB88-vdW": [7.6, 9.3, 10.4], "HSE06-D3(BJ)": [8.6, 10.1, 11.1], "ωB97M-V": [8.6, 10.2, 11.2], "spread": [1.6, 1.3, 1.1]}}}, "fastest_reaction_by_r²SCAN+rVV10_at_250_C": {"equation": "OH* + EtOH → OEt* + H₂O", "sort": "condensation of its O–H with the face's O–H group", "lengths_at_its_top_Å": {"O–H, parting": 1.13, "Si–O, parting": 1.86, "H–O, forming": 1.32, "Si–O, forming": 1.79}, "barrier_eV": {"r²SCAN+rVV10": 1.24, "rev-vdW-DF2": 1.22, "optB88-vdW": 1.27, "HSE06-D3(BJ)": 1.33, "ωB97M-V": 1.32, "spread": "0.11 eV (9%)"}, "top_eV": {"r²SCAN+rVV10": 0.47, "rev-vdW-DF2": 0.49, "optB88-vdW": 0.41, "HSE06-D3(BJ)": 0.55, "ωB97M-V": 0.55, "spread": "0.14 eV (30%)"}, "reaction_energy_with_the_by_product_in_the_gas_eV": {"r²SCAN+rVV10": -0.18, "rev-vdW-DF2": -0.18, "optB88-vdW": -0.26, "HSE06-D3(BJ)": -0.2, "ωB97M-V": -0.22, "spread": "0.08 eV (44%)"}, "desorption_barrier_of_the_by_product_eV": {"r²SCAN+rVV10": 0.34, "rev-vdW-DF2": 0.3, "optB88-vdW": 0.35}, "vibrations": "calculated and estimated", "log10_prefactor_per_second_at_250_C": 11.6}, "log10_rate_of_the_fastest_reaction_per_site_per_second": {"r²SCAN+rVV10": [-2.8, -4.2, -3.4], "rev-vdW-DF2": [-5.5, -4.4, -3.6], "optB88-vdW": [-3.4, -3.6, -2.9], "HSE06-D3(BJ)": [-3.0, -4.7, -4.0], "ωB97M-V": [-2.8, -4.5, -4.0], "spread": [2.7, 1.1, 1.1]}, "other_reactions": [{"equation": "EtOH → OEt* + H*, by O–H scission, opening one of the face's Si–O bonds", "notes_on_the_results": {"doubts": ["At 250 °C its product mostly falls back."]}}]}}, "inhibitor_layers": {"Mo(110)": {"form": "a layer of C₂H₅O from EtOH, held by O–Mo bonds (EtOH → C₂H₅O* + ½ H₂)", "molecules_in_the_cell": 9, "molecules_per_nm2": 5.9, "height_Å": 4.6, "bonds_to_the_face": {"O–Mo": {"for_each_molecule": 2.9, "mean_Å": 2.21}}, "share_of_the_face_hidden_from_above": 0.95, "widest_opening_from_above_Å": 1.1, "widest_opening_with_one_missing_Å": 2.2, "energy_of_adding_the_first_eV": {"r²SCAN+rVV10": -2.02, "rev-vdW-DF2": -1.87, "optB88-vdW": -1.95, "spread": "0.15 eV (7%)"}, "loss_by_heat": {"equation": "C₂H₅O* → C₂H₅* + O*", "doubts": ["Some of these results are doubtful; see the notes after them."], "top_eV": {"r²SCAN+rVV10": 0.97, "rev-vdW-DF2": 0.91, "optB88-vdW": 0.9, "spread": "0.07 eV (7%)"}, "reaction_energy_eV": {"r²SCAN+rVV10": -0.83, "rev-vdW-DF2": -0.69, "optB88-vdW": -0.66, "spread": "0.17 eV (20%)"}, "vibrations": "calculated and estimated", "log10_rate_of_crossing_its_top_per_molecule_per_second": {"r²SCAN+rVV10": [2.5, 4.6, 6.1], "rev-vdW-DF2": [3.3, 5.2, 6.6], "optB88-vdW": [3.4, 5.3, 6.6], "spread": [0.9, 0.7, 0.5]}, "notes_on_the_results": {"doubts": ["In C₂H₅O* → C₂H₅* + O* nothing was followed to the gas. Its products were reached by no joined path, and may still lie far above their lowest places. So the molecule may decompose nearly as fast as it crosses that top.", "Its reaction energy is that of a lower form of the product, to which no way was calculated.", "The layer is crowded, in that its weakest molecule gains 1.0 eV less than a lone one in r²SCAN+rVV10. Any one molecule's loss can relieve that, so a fast loss may only thin the layer."]}}}, "SiOCH": {"doubts": ["Some of these results are doubtful; see the notes after them."], "height_Å": 2.4, "bonds_to_the_face": {"O–Si": {"for_each_molecule": 1.0, "mean_Å": 1.63}}, "hydrogen_bonds": {"the face's O–H to its O": {"for_each_molecule": 0.4, "mean_Å": 1.77}}, "share_of_the_face_hidden_from_above": 0.6, "widest_opening_from_above_Å": 4.0, "widest_opening_with_one_missing_Å": 4.1, "face's_protons_left_in_the_cell": {"O–H": 7}, "energy_of_adding_the_first_eV": {"r²SCAN+rVV10": -1.29, "rev-vdW-DF2": -1.25, "optB88-vdW": -1.39, "HSE06-D3(BJ)": -1.29, "ωB97M-V": -1.29, "spread": "0.14 eV (11%)"}, "notes_on_the_results": {"doubts": ["By r²SCAN+rVV10 this form wouldn't be taken up in 100 s at 100 Pa and then stay for a second, between 100 and 300 °C, so the layer may not form.", "Its first molecule's energy is -1.29 eV in r²SCAN+rVV10, where the separate calculation of its reactions on the clean face gave -0.85, at another site or in another pose or cell."]}}}, "precursor_on_a_full_layer": {"Mo(110)": {"note": "These take the layer as given, though r²SCAN+rVV10 doesn't show it to stay at 150 or 250 or 350 °C.", "cell": "1.54 nm², with 160 atoms in the slab and its layer, 2×2 k-points and a cutoff of 540 eV", "not_searched": ["The products of scission of its Ru–EtCp bond didn't keep their bonds as DFT relaxed them."], "whole_molecule": {"held_by": "no bond or hydrogen bond, going by distances", "shortest_distances_Å": {"its Ru to an inhibitor's H": 3.23}, "height_of_its_Ru_above_the_undisturbed_layer's_highest_heavy_atom_Å": 3.3, "bader_charge_of_the_bound_molecule_e": 0.01, "binding_energy_eV": {"r²SCAN+rVV10": -0.69, "rev-vdW-DF2": -0.59, "optB88-vdW": -0.84, "spread": "0.25 eV (36%)"}, "vibrations": "estimated", "desorption": {"log10_prefactor_per_second_at_250_C": 18.2, "log10_rate_constant_per_second": {"r²SCAN+rVV10": [11.4, 12.7, "at once"], "rev-vdW-DF2": [12.6, "at once", "at once"], "optB88-vdW": [9.6, 11.3, 12.4], "spread": [3.0, null, null]}}}, "fastest_reaction_by_r²SCAN+rVV10_at_250_C": {"equation": "Ru(EtCp)₂ → C₁₄H₁₇Ru* + H*, by C–H scission", "doubts": ["Some of these results are doubtful; see the notes after them."], "sort": "scission of one of its C–H bonds", "lengths_at_its_top_Å": {"C–H, parting": 1.56}, "barrier_eV": {"r²SCAN+rVV10": 1.37, "rev-vdW-DF2": 1.46, "optB88-vdW": 1.54, "spread": "0.17 eV (12%)"}, "reaction_energy_eV": {"rev-vdW-DF2": -0.05, "optB88-vdW": -0.23}, "vibrations": "estimated", "log10_prefactor_per_second_at_250_C": 12.9, "notes_on_the_results": {"doubts": ["By r²SCAN+rVV10 at 250 °C its H could return within a second, so its rate holds only if that H is carried off.", "Its saddle wasn't followed down to the reactants and the products."]}}, "log10_rate_of_the_fastest_reaction_per_site_per_second": {"r²SCAN+rVV10": [-7.6, -6.5, -5.7], "rev-vdW-DF2": [-9.9, -8.3, -7.2], "optB88-vdW": [-7.9, -6.7, -5.8], "spread": [2.3, 1.8, 1.5]}}, "SiOCH": "It wasn't calculated, since this layer isn't shown to stay at any of these temperatures, by any of the methods."}, "precursor_on_a_layer_with_one_molecule_missing": {"Mo(110)": {"note": "These take the layer as given, though r²SCAN+rVV10 doesn't show it to stay at 150 or 250 or 350 °C.", "cell": "1.54 nm², with 152 atoms in the slab and its layer, 2×2 k-points and a cutoff of 540 eV", "whole_molecule": {"held_by": "no bond or hydrogen bond, going by distances", "shortest_distances_Å": {"its H to an inhibitor's H": 2.29}, "height_of_its_Ru_above_the_undisturbed_layer's_highest_heavy_atom_Å": 2.8, "bader_charge_of_the_bound_molecule_e": 0.01, "binding_energy_eV": {"r²SCAN+rVV10": -0.73, "rev-vdW-DF2": -0.58, "optB88-vdW": -0.81, "spread": "0.23 eV (32%)"}, "vibrations": "estimated", "desorption": {"log10_prefactor_per_second_at_250_C": 18.2, "log10_rate_constant_per_second": {"r²SCAN+rVV10": [10.9, 12.3, "at once"], "rev-vdW-DF2": [12.6, "at once", "at once"], "optB88-vdW": [9.9, 11.5, 12.6], "spread": [2.7, null, null]}}}, "fastest_reaction_by_r²SCAN+rVV10_at_250_C": {"equation": "Ru(EtCp)₂ → C₁₄H₁₇Ru* + H*, by C–H scission", "doubts": ["Some of these results are doubtful; see the notes after them."], "sort": "scission of one of its C–H bonds", "lengths_at_its_top_Å": {"C–H, parting": 1.46}, "barrier_eV": {"r²SCAN+rVV10": 1.23, "rev-vdW-DF2": 1.22, "optB88-vdW": 1.28, "spread": "0.06 eV (5%)"}, "reaction_energy_eV": {"r²SCAN+rVV10": -0.76, "rev-vdW-DF2": -0.52, "optB88-vdW": -0.7, "spread": "0.24 eV (32%)"}, "vibrations": "estimated", "log10_prefactor_per_second_at_250_C": 13.0, "notes_on_the_results": {"doubts": ["By r²SCAN+rVV10 at 250 °C its H could return within a second, so its rate holds only if that H is carried off.", "The search met a form of the layer that lies 0.16 eV below the one that it was given, and its energies count from that."]}}, "log10_rate_of_the_fastest_reaction_per_site_per_second": {"r²SCAN+rVV10": [-5.4, -4.6, -4.1], "rev-vdW-DF2": [-7.0, -5.9, -5.2], "optB88-vdW": [-5.0, -4.3, -3.8], "spread": [2.0, 1.6, 1.4]}, "notes_on_the_results": {"doubts": ["The search met a form of the layer that lies 0.16 eV below the one that it was given, and its energies count from that."]}}, "SiOCH": "It wasn't calculated, since this layer isn't shown to stay at any of these temperatures, by any of the methods."}, "comparison": {"about": "These are calculated steps on ideal slabs, and no forecast of whether or where a film grows, even where the methods agree. A rule that we built on such steps called 22 of 50 published cases of selective deposition rightly (44%), where always saying “no selectivity” gets 25. What follows comes from the same states as the rates above. The precursor's uptake is how often an empty site gains it for at least a second. Where the bound molecule stays that long, every collision is assumed to count, less any that a calculated saddle before that state turns back. Otherwise it's the collisions times the chance of its likeliest reaction that leaves its central atom there. It has a range where a product can fall back or carry that atom off, or where the whole molecule, if it ignored its neighbours, would fill most sites but leaves within a second, as the further step that uses that state up takes a second or no time. Where r²SCAN+rVV10 has a by-product leave within that second, its calculated exit is the further step, and gives no range. By our own criterion the inhibitor stays where a lone molecule takes the layer's form within 100 s at 100 Pa, and then can't return to the gas within a second. A form that loses an H to a metal, or an acidic one to a bare metallic nitride's N or a metal's adsorbed O (whose hop to the metal is assumed), stays instead unless it's over 0.2 eV uphill in free energy, with that H adsorbed or gone as H₂ at 0.1 Pa, and always where we lack the H's energy. The layer is then taken to be complete, unless heat removes one of its molecules, or takes one over the top of a scission on a metal (other than a β hydrogen's), within a second, which may only thin it, and the precursor then has no rate. Nor has it where a form that wouldn't last crosses such a top, or loses one of two fragments other than H, sooner than it returns to the gas. Otherwise, where no form stays the surface is taken to be clean, though a few molecules may still break there, and where only another form does, whose layer wasn't calculated, the precursor has no rate. A layer is full by our own cut-off on what a further molecule gains, and a missing molecule's site is as it was before the inhibitor came. Further bonds, cross-links and reactions of a molecule's leftover ligands are left out, and only a few sorts of loss were searched. A form that has given off a by-product is assumed not to return, though on a hydroxylated oxide it might, by taking a neighbouring OH's proton.", "the_inhibitor's_fate": {"Mo(110)": {"r²SCAN+rVV10": ["thins or decomposes", "thins or decomposes", "thins or decomposes"], "rev-vdW-DF2": ["thins or decomposes", "thins or decomposes", "thins or decomposes"], "optB88-vdW": ["thins or decomposes", "thins or decomposes", "thins or decomposes"]}, "SiOCH": {"r²SCAN+rVV10": ["has no known fate (its layer's energies and a lone molecule's disagree)", "has no known fate (its layer's energies and a lone molecule's disagree)", "doesn't stay"], "rev-vdW-DF2": ["doesn't stay by the paths that were found", "has no known fate (its layer's energies and a lone molecule's disagree)", "doesn't stay"], "optB88-vdW": ["has no known fate (its layer's energies and a lone molecule's disagree)", "has no known fate (its layer's energies and a lone molecule's disagree)", "doesn't stay"], "HSE06-D3(BJ)": ["has no known fate (its layer's energies and a lone molecule's disagree)", "has no known fate (its layer's energies and a lone molecule's disagree)", "doesn't stay"], "ωB97M-V": ["has no known fate (its layer's energies and a lone molecule's disagree)", "has no known fate (its layer's energies and a lone molecule's disagree)", "doesn't stay"]}}, "log10_of_the_precursor's_uptake_on_Mo(110)_over_that_on_SiOCH": {"without the inhibitor": {"r²SCAN+rVV10": ["18.8 to 22.8", 18.6, 15.6], "rev-vdW-DF2": ["19.1 to 22.0", 17.8, 15.0], "optB88-vdW": ["14.4 to 18.1", 14.7, 12.4], "spread": [4.7, 3.9, 3.2]}}, "at_250_C": {"the inhibitor": "By r²SCAN+rVV10, on Mo(110) the inhibitor thins or decomposes, and on SiOCH it has no known fate (its layer's energies and a lone molecule's disagree). On Mo(110) heat breaks up a better-held molecule of the layer in very roughly 10^-5 s (C₂H₅O* → C₂H₅* + O*, -0.8 eV), though its fragments may rejoin. What that leaves can differ from the calculated gap. On SiOCH the inhibitor would react in about 10^4.2 s, so a longer dose or a slightly lower barrier would leave some of it. ", "without the inhibitor": "By r²SCAN+rVV10, on Mo(110) the precursor binds by 3.4 eV and stays, and is assumed to be taken up at every collision, which is an upper limit, as any barrier on its way in is left out. On Mo(110) its bound state already has a bond far longer than in the gas, and so is partly reacted. On SiOCH the precursor is taken up by reacting (O–H* + Ru(EtCp)₂ → O–Ru(EtCp)* + EtCpH), at under 10^-10 s⁻¹. On SiOCH part of that reaction's way has no calculated top, so the rate may be too high. Its calculated uptake is at least tenfold faster on Mo(110) by all 3 methods."}}, "run_times": {"about": "Measured hours of all the calculations that this pair draws on, most of which other records share. A card is a GPU.", "programs": ["dft", "dft", "PET-MAD-S 1.6.0", "simple-dftd3 1.7"], "r²SCAN+rVV10": {"core_hours": 1737.21, "card_hours": 0.47}, "rev-vdW-DF2": {"core_hours": 221.95}, "optB88-vdW": {"core_hours": 218.24}, "HSE06-D3(BJ)": {"core_hours": 0.23, "card_hours": 0.09}, "ωB97M-V": {"core_hours": 0.48, "card_hours": 0.19}, "searches, and other runs": {"core_hours": 710.36, "card_hours": 0.27}}}